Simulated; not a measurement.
{"formula": "La(H2PO2)3·H2O", "space_group": "P-1", "property": "dielectric response", "method": {"name": "r²SCAN perturbation theory for the field, and r²SCAN+rVV10 finite displacements for the vibrations, at 0 K", "program": "dft"}, "notes": ["Harmonic stretches of bonds to H lie several per cent above the real ones.", "Any group that turns in the real crystal, and would add to the static permittivity, is held here in one orientation.", "The indices and the reflectance, at normal incidence, hold well below the gap and above the vibrations, and the polarisability is by Clausius and Mossotti's relation. A single permittivity is a mean over directions, and the single index and the reflectance follow from the mean electronic permittivity. The principal indices are listed lowest first, and the birefringence is their spread.", "Tensors have x along a and y in the plane of a and b, and a Born tensor is that of the atom at its site's listed position, with a row for each direction of the field. An element's sites are numbered in the structure's order.", "The listed frequencies are harmonic, at Γ and transverse, with each degenerate set given once. Stability away from Γ wasn't calculated.", "The remaining notes are on the crystal's structure and ground state.", "The gap in r²SCAN+rVV10 is typically 20 to 30% too narrow, by our tests."], "structure": {"cell": {"a": 7.145, "b": 7.957, "c": 8.731, "alpha": 109.88, "beta": 98.14, "gamma": 105.62}, "sites": [["La", "2i", 0.1554, 0.3156, 0.3743], ["H", "2i", 0.0575, 0.354, 0.8759], ["H", "2i", 0.1758, 0.9964, 0.5497], ["H", "2i", 0.1905, 0.792, 0.4672], ["H", "2i", 0.2276, 0.1691, 0.9146], ["H", "2i", 0.3537, 0.6525, 0.9204], ["H", "2i", 0.3702, 0.8848, 0.8314], ["H", "2i", 0.4486, 0.5672, 0.1255], ["H", "2i", 0.4529, 0.8622, 0.2522], ["P", "2i", 0.0345, 0.187, 0.9064], ["P", "2i", 0.3509, 0.6914, 0.7744], ["P", "2i", 0.4668, 0.7039, 0.2859], ["O", "2i", -0.0075, 0.221, 0.0774], ["O", "2i", 0.1353, 0.8692, 0.5502], ["O", "2i", 0.1167, 0.9783, 0.2432], ["O", "2i", 0.1485, 0.5703, 0.6482], ["O", "2i", 0.2865, 0.6322, 0.3477], ["O", "2i", 0.3252, 0.2419, 0.6037], ["O", "2i", 0.4712, 0.3391, 0.291]], "relaxed_in": "r²SCAN+rVV10", "starting_structure": "a calculated one from the Materials Project"}, "values": {"static_permittivity": 5.94, "electronic_permittivity": 2.68, "ionic_permittivity": 3.26, "refractive_index": 1.64, "principal_refractive_indices": [1.618, 1.643, 1.652], "birefringence": 0.034, "reflectance_below_the_gap": 0.058, "electronic_polarisability_Å3_per_formula_unit": 18.6, "static_permittivity_tensor": [[6.26, 0.44, 0.49], [0.44, 5.94, 0.75], [0.49, 0.75, 5.61]], "electronic_permittivity_tensor": [[2.7, 0.02, -0.02], [0.02, 2.63, 0.02], [-0.02, 0.02, 2.72]], "born_charges_e": [{"site": "La", "mean": 4.23, "tensor": [[4.22, 0.2, -0.05], [-0.04, 4.11, 0.05], [-0.08, 0.08, 4.35]]}, {"site": "H1", "mean": -0.25, "tensor": [[-0.17, 0, 0], [0, -0.35, -0.02], [0.01, 0, -0.23]]}, {"site": "H2", "mean": 0.61, "tensor": [[0.33, 0.23, 0.11], [0.08, 1.07, 0.17], [0.09, 0.15, 0.44]]}, {"site": "H3", "mean": 0.66, "tensor": [[0.87, -0.42, -0.42], [-0.26, 0.42, 0.15], [-0.36, 0.24, 0.68]]}, {"site": "H4", "mean": -0.31, "tensor": [[-0.47, 0.02, -0.01], [-0.01, -0.21, -0.02], [0.01, 0, -0.24]]}, {"site": "H5", "mean": -0.28, "tensor": [[-0.25, 0.02, 0], [0, -0.27, 0.07], [0.01, 0.09, -0.31]]}, {"site": "H6", "mean": -0.25, "tensor": [[-0.22, 0.04, 0.01], [0.04, -0.3, -0.06], [0, -0.07, -0.23]]}, {"site": "H7", "mean": -0.3, "tensor": [[-0.25, 0.02, 0.05], [0, -0.22, -0.04], [0.05, -0.09, -0.44]]}, {"site": "H8", "mean": -0.24, "tensor": [[-0.16, 0, 0], [0, -0.31, 0.04], [-0.02, 0.05, -0.23]]}, {"site": "P1", "mean": 2.45, "tensor": [[1.86, 0.23, -0.04], [0.33, 2.11, 0.33], [-0.17, 0.12, 3.37]]}, {"site": "P2", "mean": 2.55, "tensor": [[3.4, 0.06, 0.06], [0.06, 1.82, 0.12], [0.07, 0.21, 2.41]]}, {"site": "P3", "mean": 2.45, "tensor": [[3.0, 0.39, 0.14], [0.49, 2.1, -0.19], [0.3, -0.11, 2.25]]}, {"site": "O1", "mean": -1.66, "tensor": [[-1.15, -0.08, 0.27], [-0.04, -1.02, 0.22], [0.35, 0.35, -2.8]]}, {"site": "O2", "mean": -1.26, "tensor": [[-1.33, -0.18, 0.23], [-0.12, -1.45, -0.03], [0.25, -0.07, -1.01]]}, {"site": "O3", "mean": -1.62, "tensor": [[-1.03, -0.14, -0.26], [-0.01, -1.93, -0.79], [-0.22, -0.83, -1.9]]}, {"site": "O4", "mean": -1.76, "tensor": [[-2.17, 0.06, -0.41], [0.06, -1.15, -0.39], [-0.32, -0.43, -1.94]]}, {"site": "O5", "mean": -1.65, "tensor": [[-1.88, -0.43, 0.52], [-0.43, -1.88, 0.25], [0.44, 0.12, -1.17]]}, {"site": "O6", "mean": -1.67, "tensor": [[-1.77, 0.07, -0.79], [-0.04, -1.44, 0.12], [-0.86, 0.22, -1.8]]}, {"site": "O7", "mean": -1.7, "tensor": [[-2.83, -0.09, 0.59], [-0.11, -1.08, 0.02], [0.45, -0.04, -1.2]]}], "infrared_active_frequencies_cm-1": [75, 83, 96, 108, 109, 119, 125, 151, 161, 168, 179, 185, 189, 200, 212, 225, 240, 252, 274, 303, 346, 447, 463, 502, 600, 645, 743, 797, 809, 824, 897, 912, 920, 1044, 1048, 1055, 1063, 1071, 1075, 1137, 1144, 1151, 1156, 1160, 1197, 1645, 2349, 2384, 2390, 2406, 2431, 2436, 3359, 3518], "permittivity_that_each_adds": [0.19, 0.16, 0.22, 0.15, 0.03, 0.02, 0.05, 0.22, 0.06, 0.08, 0.1, 0.3, 0.07, 0.14, 0.29, 0.17, 0.07, 0.1, 0.17, 0.05, 0.03, 0.02, 0.03, 0.05, 0.08, 0.04, 0.03, 0.03, 0.01, 0.01, 0.0, 0.0, 0.0, 0.04, 0.02, 0.03, 0.01, 0.0, 0.0, 0.04, 0.0, 0.0, 0.04, 0.03, 0.04, 0.0, 0.0, 0.0, 0.0, 0.0, 0.0, 0.0, 0.01, 0.01], "other_optical_frequencies_cm-1": [58, 64, 74, 90, 93, 99, 106, 111, 126, 130, 146, 156, 164, 171, 183, 195, 207, 218, 235, 242, 245, 259, 289, 359, 451, 472, 500, 623, 707, 767, 800, 813, 833, 897, 913, 920, 1042, 1056, 1060, 1067, 1075, 1086, 1142, 1146, 1151, 1153, 1163, 1170, 1648, 2348, 2388, 2394, 2407, 2433, 2441, 3357, 3502], "highest_polar_longitudinal_frequency_cm-1": 3535}, "ground_state": {"method": "r²SCAN+rVV10", "program": "dft", "energy_above_hull_meV_per_atom": 54, "magnetic_order": "none"}, "notes_on_the_results": {"notes": ["Light that passes straight through the layers has indices of 1.642 and 1.648, which differ by 0.006.", "For a field straight across the layers the static permittivity is 5.24. Of the 3.26 that the ions add to the mean permittivity, 0.30 comes from the vibration at 185 cm⁻¹ (kinetic energy 73% O, 12% H and 10% P) and 0.29 from that at 212 cm⁻¹ (55% O, 28% La and 11% P). The lowest vibration that adds 0.1 or more is at 75 cm⁻¹ (65% O and 22% P), and adds 0.19. The polar vibrations' mean frequency, weighted by what each adds and taken over inverse squares, is 148 cm⁻¹.", "The lowest optical vibration's kinetic energy is 43% O, 41% La and 14% P, and the highest one's 94% H.", "The structure's symmetry forbids piezoelectricity."], "on_the_method": {"known_error": "In our tests against measurements, in r²SCAN, electronic permittivities of main-group and closed-shell compounds were typically 4% too high (65 crystals), and static ones under 20 were 4% off (85, mostly measured at room temperature), but no tested crystal was molecular or hydrogen-bonded."}}, "run_times": {"this_property": ["r²SCAN+rVV10 finite-difference Γ-point phonons with their ground state (38 atoms, 36 k-points): 25 min on 16 vCPUs (Intel Xeon).", "r²SCAN DFPT permittivity and Born charges with their ground state (38 atoms, 36 k-points, further k-points of its own for the field's response): 29 s on 16 vCPUs (Intel Xeon).", "Together these used 6.8 vCPU-hours."]}}